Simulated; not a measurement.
{"property": "capture of carriers at a defect's level", "host": "Hf₀.₅Zr₀.₅O₂ in hafnia's polar orthorhombic form, with Hf and Zr in alternate (001) planes", "formula": "HfZrO4", "space_group": "Pc", "defect": "La on a site of Zr next to Y on a site of Hf", "symbol": "La_Zr–Y_Hf", "level": "(0/-1)", "series": ["Capture at the levels of La_Zr–Y_Hf in Hf₀.₅Zr₀.₅O₂ in hafnia's polar orthorhombic form, with Hf and Zr in alternate (001) planes", "Capture at the (0/-1) level of La_Zr in Hf₀.₅Zr₀.₅O₂ in hafnia's polar orthorhombic form, with Hf and Zr in alternate (001) planes, alone and with a neighbouring defect", "Capture at the (0/-1) level of Y_Hf in Hf₀.₅Zr₀.₅O₂ in hafnia's polar orthorhombic form, with Hf and Zr in alternate (001) planes, alone and with a neighbouring defect"], "method": "Every value is calculated by DFT, and not measured, in our plane-wave PAW DFT code. Each is under its method's name: the screened hybrid HSE06; DD-r²SCAN, which is r²SCAN with a share of 1/ε∞ = 0.205 of unscreened exact exchange; the middle-range hybrid HISS; or plain r²SCAN, whose gap is too narrow. The cell has 144 sites, on r²SCAN's lattice, with one mean-value k-point and smooth cutoffs centred on 510 eV (HSE06 and HISS) and 540 eV (DD-r²SCAN and r²SCAN). Each charge's start came from a search of many sites, shapes and spins in r²SCAN and HSE06, on an earlier build. HSE06 relaxed those starts. To find two states that a downhill path joins, one charge's structure is then given the other charge and relaxed. Each method relaxed both states at those spins, and followed each along the line through the minima, with closed shells kept unpolarised. Lower electronic states were searched for at both minima's structures, and not at the other points. The points take a looser SCF tolerance than the default, which moved a test's energy by under 0.2 meV. Where the carrier leaves its orbital on the defect, the difference of the two curves is extended as a straight line. Levels have Kumagai and Oba's correction (Phys. Rev. B 89, 195205), and count from that method's own band edges. The ions beyond the cell are added, as a second vibration that a point charge displaces, to the relaxation energies, Huang–Rhys factors, light, barriers and cross-sections. Cross-sections follow Alkauskas, Yan and Van de Walle (Phys. Rev. B 90, 075202), on each method's anharmonic curves. All take HSE06's electron–phonon coupling with the bands within 26 meV of the edge, uncorrected for the cell's charge, and a point charge's Sommerfeld factor at HSE06's harmonic mean mass. That analysis is by our own code. There is no spin–orbit coupling, dispersion term, vibrational entropy or narrowing of the gap by vibrations.", "lab_check": {"result": "This kind missed most of the marks that were set before it was compared with measurements. Only its levels passed. The figures are HSE06's, mostly for Si, Ge and GaN, and no gate oxide or silicon nitride was checked.", "levels": "Passed in HSE06 and DD-r²SCAN, and missed in the other two. 55 of 57 were found, and missed by 0.13 eV on average (10% of the gap), and by up to 0.67. DD-r²SCAN's missed by 0.13, HISS's by 0.18 and r²SCAN's by 0.28. Differences within a host missed by 0.14 eV, which is 90% of their mean size, though those over 0.2 eV had the right sign in 93% of pairs. The only three in oxides (Ga₂O₃ and ZnO) were all about 0.4 eV too shallow (34 to 71% of their depth). HSE06's gaps of GaN and AlN are 8% too narrow, and the other hybrids' 5 to 16% too wide. Oxides' gaps may be further off.", "relaxation_energies": "Missed. 20 were too large by 0.17 eV on average (53% of the measured mean), as an offset and not a factor, and the other hybrids' were larger still. In GaN about 0.07 eV of that comes from how the measured ones are defined. Changes within a host were good to 28%, and those over 0.1 eV had the right sign in 96% of pairs. Ten phonon energies were 37% too low, largely as they leave out the ions beyond the cell.", "light": "Missed. All 16 energies were too low, by 0.45 eV on average (17%; DD-r²SCAN's missed by 12% and HISS's by 11%) and by up to 1.3 in ZnO, though changes over 0.2 eV within a host all had the right sign. Ten widths in GaN were within 11% on average, but their order was unreliable.", "cross_sections": "Missed badly. 30 of 44 got a value. The 16 that release under three times their relaxation energy were off by a median factor of 10, and by up to 10⁵. The other 14 were off by a median factor of about 6,000, and by up to 10¹⁰ or more, nearly all too low, as were all 7 at attractive centres.", "barriers": "Missed. The cross-sections' own had a value for only 11, which missed by 0.02 eV on average, or as much as their size. Of the 16 classical barriers on the curves, 8 were under 0.1 eV, and the rest were 0.12 to 2.3 eV. So a high barrier or a small cross-section here doesn't show that the real capture is slow."}, "known_error": "A random sample, of 69 levels of 25 defects, was repeated in HSE06 in a cell about twice as large, at one k-point. In gaps over 2 eV the levels moved by 0.3% of the gap on average, the relaxation energies by 1.5% of their mean and the barriers by 5% of theirs. In narrower gaps those were 1.3%, 7% and 27%, the last mostly in a few cases. Cross-sections typically moved under twofold, but at worst by over 10⁵ (in Ge). By the later, fuller set of those repeats, about one in nine distances between the minima, and one in seven Huang–Rhys factors, moved by 10% or more. Searching 26 crossings in all coordinates changed their barriers by about 20% of their mean, and lowered 5 by over 0.1 eV. In a small cell, VASP's HSE06 repeated 172 sums of the two relaxation energies to 0.3% of their mean in the wider gaps, and to 0.5% in the narrower. In one more it ended in another electronic state, and was 55% higher. A barrier that rests on an extended curve is rough. Searching 61 defects again, with three times the random moves, found a lower state at 7 of their 183 stable charges (4%).", "definitions": "Q is the mass-weighted distance along the straight line from the higher charge's minimum (x = 0) to the lower's (x = 1). A charge's relaxation energy is its energy at the other's structure above its own minimum. Its phonon energy is from the cell's curvature along Q about that minimum, and its Huang–Rhys factor counts the phonons in its relaxation. A barrier on the curves is the least classical energy at which the two states meet, with the carrier at its band's edge. Tunnelling or a crossing off the line can make a real activation energy far lower, and a repulsive centre's field adds to it. Marcus's is (released − λ)²/4λ, for the mean relaxation energy λ, where the two are within twofold. A capture is inverted if it releases more than the final charge's relaxation energy. Light's energies are vertical ones, between the level and that band's edge. They're given where they lie in the gap and both charges keep the carrier on the defect, and don't show that it glows. A width is at half height, for a Gaussian. It takes one vibration along the line for all those in the cell, and so is narrower than they would give wherever soft and stiff ones both take part. A cross-section is for direct capture by many phonons alone, into one final structure, and is the coefficient over √(3kT/m), with the density-of-states mass. It leaves out capture through excited or hydrogen-like states, other vibrations, Auger capture and light, so a real one can be far larger. The carrier is taken to be in its band, though many oxides trap holes by themselves. A host's atom between the sites, with an empty site beside it, has sometimes just swung aside by about 1 Å, with its bonds whole. A small v is a vacancy.", "notes_with_values_in_HSE06_unless_they_name_another_method": ["In this host HSE06 traps a hole with no defect, about 0.35 eV from its band's edge. So a defect binds one only by as much as its level is deeper than that.", "Some of these results are doubtful; see the notes after them."], "band_gap_eV": {"HSE06": 5.62, "DD-r²SCAN": 6.33, "HISS": 6.49, "r²SCAN": 4.47}, "level_above_valence_band_eV": {"HSE06": 1.33, "DD-r²SCAN": 1.53, "HISS": 1.91, "r²SCAN": 0.3}, "distance_between_the_minima_u½Å": {"HSE06": 5.06, "DD-r²SCAN": 4.91, "HISS": 5.05, "r²SCAN": 5.31}, "longest_move_of_an_atom_Å": {"HSE06": 0.44, "DD-r²SCAN": 0.41, "HISS": 0.46, "r²SCAN": 0.42}, "part_of_each_relaxation_energy_from_ions_beyond_the_cell_eV": 0.29, "states": [{"charge": 0, "net_spin_μB": 0, "structure_in_HSE06": "One La lies on a 7-fold site of Zr, with 8 O at 2.27 to 2.69 Å. One Y lies on a 7-fold site of Hf, with 7 O at 2.20 to 2.34 Å. Those two atoms are 3.77 Å apart. Of the host's other atoms, these have drawn together: O–O from 2.53 to 1.45 Å and Zr–O from 3.23 to 2.29 Å.", "relaxation_energy_eV": {"HSE06": 2.11, "DD-r²SCAN": 2.17, "HISS": 2.83, "r²SCAN": 0.91}, "phonon_energy_meV": {"HSE06": 46, "DD-r²SCAN": 47, "HISS": 49, "r²SCAN": 43}, "Huang_Rhys_factor": {"HSE06": 43.0, "DD-r²SCAN": 43.0, "HISS": 55.0, "r²SCAN": 18.0}}, {"charge": -1, "net_spin_μB": 1, "structure_in_HSE06": "One La lies on a 7-fold site of Zr, with 8 O at 2.27 to 2.84 Å. One Y lies on a 7-fold site of Hf, with 7 O at 2.19 to 2.31 Å. Those two atoms are 3.78 Å apart.", "relaxation_is_a_rough_one_from_an_extended_curve_in": "HSE06, DD-r²SCAN, HISS and r²SCAN", "relaxation_energy_eV": {"HSE06": 4.18, "DD-r²SCAN": 4.21, "HISS": 4.6, "r²SCAN": 3.72}, "phonon_energy_meV": {"HSE06": 30, "DD-r²SCAN": 31, "HISS": 32, "r²SCAN": 23}, "Huang_Rhys_factor": {"HSE06": 130.0, "DD-r²SCAN": 130.0, "HISS": 140.0, "r²SCAN": 150.0}}], "electron_capture": {"reaction": "La_Zr–Y_Hf(0) + e⁻ → La_Zr–Y_Hf(-1)", "centre": "neutral", "energy_released_eV": {"HSE06": 4.28, "DD-r²SCAN": 4.8, "HISS": 4.59, "r²SCAN": 4.17}, "barrier_rests_on_an_extended_curve_in": "HSE06, DD-r²SCAN, HISS and r²SCAN", "barrier_on_the_curves_eV": {"HSE06": "0.0 to 0.1, by where the extension begins", "DD-r²SCAN": "0.0 to 0.3, by where the extension begins", "HISS": 0.0, "r²SCAN": "0.0 to 1.0, by where the extension begins"}, "Marcus's_barrier_eV": {"HSE06": 0.1, "DD-r²SCAN": 0.2, "HISS": 0.05}, "no_cross_section": "No usable electron–phonon coupling was obtained."}, "hole_capture": {"reaction": "La_Zr–Y_Hf(-1) + h⁺ → La_Zr–Y_Hf(0)", "centre": "attractive", "energy_released_eV": {"HSE06": 1.33, "DD-r²SCAN": 1.53, "HISS": 1.91, "r²SCAN": 0.3}, "barrier_rests_on_an_extended_curve_in": "r²SCAN", "Marcus's_barrier_eV": {"HSE06": 0.26, "DD-r²SCAN": 0.22, "HISS": 0.22}, "no_cross_section": "No usable electron–phonon coupling was obtained."}, "agreement_between_methods": {"the_level_lies": {"in the gap's lower half": "HSE06, DD-r²SCAN, HISS and r²SCAN"}, "the_electron's_capture_is": {"inverted": "HSE06, DD-r²SCAN and r²SCAN", "not inverted": "HISS"}, "the_hole's_capture_is": {"not inverted": "HSE06, DD-r²SCAN, HISS and r²SCAN"}, "range_of_λ_among_the_hybrids_as_percent_of_its_mean": 17}, "atoms_in_HSE06": {"orbital_that_takes_the_carrier": "By Löwdin's projections at x = 0.5 and one k-point, which can make like atoms differ, it has 41% on O13 (mostly p) and 40% on O14 (mostly p), and 9% on the half of the atoms that is furthest from the defect.", "bonds_and_near_distances_that_change_most_Å_from_0_to_-1": ["Zr1–O8 2.293 → 3.006", "O14–O13 1.453 → 2.078", "O13–La1 2.671 → 2.330", "O14–Zr1 2.516 → 2.205", "Hf1–O14 2.407 → 2.192", "Zr2–O13 2.956 → 3.146"], "columns": "atom | place at x = 0, in Å from the defect's middle | move to x = 1, in Å | moments at x = 0 and 1, in μB | Bader charges likewise", "nearest_atoms": ["La1 | -1.39 -0.12 -1.27 | -0.03 0.06 0.01 | 0.00 0.05 | 2.20 2.20", "Y1 | 1.39 0.12 1.27 | 0.01 -0.03 -0.02 | 0.00 0.00 | 2.27 2.27", "O1 | -0.04 1.17 2.58 | 0.01 -0.01 0.00 | 0.00 0.00 | -1.38 -1.39", "O2 | 0.29 -1.52 0.29 | 0.08 -0.08 0.02 | 0.00 0.00 | -1.39 -1.40", "O3 | 2.01 -0.96 3.14 | -0.01 0.01 0.03 | 0.00 0.00 | -1.37 -1.37", "O4 | -0.12 1.27 -0.01 | 0.01 0.01 0.02 | 0.00 0.00 | -1.37 -1.38", "O5 | 2.58 1.49 -0.09 | 0.00 0.04 0.00 | 0.00 0.00 | -1.40 -1.40", "O6 | 2.71 1.48 2.54 | 0.00 0.00 0.00 | 0.00 0.00 | -1.39 -1.39", "O7 | -3.36 -1.04 -2.14 | -0.04 0.02 0.00 | 0.00 0.00 | -1.36 -1.36", "O8 | 2.98 -1.23 0.20 | 0.19 0.19 0.17 | 0.00 0.00 | -1.41 -1.39", "O9 | -2.21 -1.01 0.75 | 0.03 0.03 0.03 | 0.00 0.00 | -1.36 -1.37", "O10 | 0.15 1.18 -2.66 | 0.01 0.01 0.01 | 0.00 0.00 | -1.38 -1.38", "O11 | -2.66 1.50 -2.63 | -0.01 0.02 -0.01 | 0.00 0.00 | -1.39 -1.39", "O12 | -2.82 1.44 0.02 | -0.02 0.03 0.01 | 0.00 0.01 | -1.37 -1.37", "O13 | -0.36 -2.42 -2.16 | -0.27 0.35 0.03 | 0.00 0.49 | -0.75 -1.04", "Zr1 | 1.48 -2.45 -1.03 | -0.26 -0.19 -0.23 | 0.00 0.00 | 2.71 2.73", "O14 | -0.05 -3.79 -2.51 | 0.10 -0.19 -0.05 | 0.00 0.37 | -0.77 -1.15", "Zr2 | -1.57 -4.96 -1.25 | 0.02 0.00 -0.05 | 0.00 0.00 | 2.73 2.74", "Hf1 | 1.53 -4.99 -3.88 | -0.04 0.00 -0.01 | 0.00 0.02 | 2.77 2.77"]}, "curves_in_HSE06": {"columns": "x | Q in u½Å | the cell's energy in eV above its own minimum, of La_Zr–Y_Hf(0) | of La_Zr–Y_Hf(-1). Brackets mark a point that the curve leaves out, as one charge's electrons are changing their state there or before it, and a dash one that wasn't obtained.", "points": ["-0.49 | -2.50 | 2.655 | –", "-0.39 | -1.96 | 1.444 | –", "-0.27 | -1.38 | 0.629 | –", "-0.18 | -0.92 | 0.251 | (4.576)", "0.00 | 0.00 | 0.000 | (3.913)", "0.25 | 1.27 | 0.306 | 2.070", "0.50 | 2.53 | 0.934 | 0.825", "0.75 | 3.80 | 1.515 | 0.187", "1.00 | 5.06 | (1.826) | 0.000", "1.21 | 6.13 | (1.948) | 0.114", "1.49 | 7.56 | (2.165) | 0.556", "1.82 | 9.19 | – | 1.436", "2.08 | 10.53 | – | 2.743"]}, "host_crystal": {"primitive_cell_Å": ["0.0000 5.0511 0.0000", "-0.0077 0.0000 5.0781", "5.2654 0.0000 -0.0080"], "supercell_matrix": [[-2, 1, -1], [1, -2, -1], [-1, -2, 1]], "nearest_image_Å": 12.5, "means_over_directions_in_r²SCAN": {"optical_permittivity": 4.88, "static_permittivity": 23.6, "mean_longitudinal_optical_phonon_meV": 83}, "masses_of_one_band_and_valley_in_HSE06": {"electron": {"density_of_states": 1.8, "harmonic_mean": 1.8}, "hole": {"density_of_states": 2.5, "harmonic_mean": 1.7}}}, "notes_on_the_results": {"notes_with_values_in_HSE06_unless_they_name_another_method": ["At the other charge's structure La_Zr–Y_Hf(0) has a lower electronic state than the one whose values are given: by 0.54 eV in HSE06 (net spin 0 μB), 0.65 eV in DD-r²SCAN (net spin 0 μB), 0.76 eV in HISS (net spin 0 μB) and 0.28 eV in r²SCAN (net spin 2 μB).", "La_Zr–Y_Hf(-1) is never the lowest charge (a negative U), by at least 0.24 eV: 0 and -2 are equal at 1.09 eV from the valence band's edge.", "In HSE06 the relaxation energy of La_Zr–Y_Hf(0) is from a calculated point that the curves leave out, where the carrier has partly spread. The extended curve passes above it, at 2.46 eV, since the spreading lowers that point and the extension can overshoot.", "In r²SCAN the relaxation energy of La_Zr–Y_Hf(0) is from a calculated point that the curves leave out, where the carrier has partly spread. The extended curve passes above it, at 1.13 eV, since the spreading lowers that point and the extension can overshoot, so the hole's barrier is rough."]}, "run_times": ["HSE06 relaxation and search for lower electronic states in our DFT code, 3 runs (144 atoms): 32 to 49 s each on one H100.", "HSE06 in our DFT code: both charges' relaxations, the points of both curves, and the searches for lower electronic states (144 atoms): 224 s on one H100.", "HSE06 relaxation of the perfect supercell, and band edges in the primitive cell, in our DFT code (144 atoms): 24 s on one H200.", "HSE06 electron–phonon couplings with the band edges in our DFT code (144 atoms): 80 s on one H100.", "DD-r²SCAN in our DFT code: both charges' relaxations, the points of both curves, and the searches for lower electronic states (144 atoms): 296 s on one H100.", "DD-r²SCAN relaxation of the perfect supercell, and band edges in the primitive cell, in our DFT code (144 atoms): 24 s on one H200.", "HISS in our DFT code: both charges' relaxations, the points of both curves, and the searches for lower electronic states (144 atoms): 333 s on one H100.", "HISS relaxation of the perfect supercell, and band edges in the primitive cell, in our DFT code (144 atoms): 34 s on one H200.", "r²SCAN in our DFT code: both charges' relaxations, the points of both curves, and the searches for lower electronic states (144 atoms): 1,085 s on 32 vCPUs (Intel Xeon 6975P-C).", "r²SCAN relaxation of the perfect supercell, and band edges in the primitive cell, in our DFT code (144 atoms): 17 s on 32 vCPUs (AMD EPYC)."]}